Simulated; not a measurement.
{"series": "Loss of H from MH2Cl2 as a radical, in the gas", "what_changes": "the central atom, M", "about": "These values are gathered from the members' own records, and the series may have further members that aren't given here. A pair of members is compared in the methods that have both. The methods disagree on it if two put it in opposite orders, each by more than any stated margin, and it's otherwise too close to tell if one is within that margin. Signs are counted likewise. A percentage is null where the mean size is within the margin. Agreement between methods doesn't show that they're right.", "quantities": [{"quantity": "the reaction's enthalpy at 298 K, in kJ/mol", "methods_and_checks": ["Single points, in Gaussian bases, on PBE0-D3(BJ) structures, with shared vibrational and spin–orbit terms. CCSD(T) is in a triple-zeta basis, with MP2's correction to quadruple zeta. A member may never have been made. The check that follows covers only the members that are marked as within it. On 36 measured main-group bond enthalpies (nearly all to H, halogens or alkyls, and none of them to Ga or In), ωB97M-V is off by a mean of 10 kJ/mol (3.1%), and passes the marks that were set beforehand."], "members": [{"member": "CH2Cl2", "note": "It's within the check.", "ωB97M-V": 400.1, "PBE0-D3(BJ)": 382.1, "r²SCAN-D4": 376.1, "ωB97M(2)": 401.9, "CCSD(T)": 401.6}, {"member": "SiH2Cl2", "note": "It's within the check.", "ωB97M-V": 385.5, "PBE0-D3(BJ)": 362.4, "r²SCAN-D4": 362.7, "ωB97M(2)": 386.2, "CCSD(T)": 385.7}, {"member": "GeH2Cl2", "note": "It's within the check.", "ωB97M-V": 333.9, "PBE0-D3(BJ)": 322.8, "r²SCAN-D4": 322.2, "ωB97M(2)": 341.6, "CCSD(T)": 344.5}, {"member": "SnH2Cl2", "note": "It's within the check.", "ωB97M-V": 300.6, "PBE0-D3(BJ)": 287.2, "r²SCAN-D4": 285.5, "ωB97M(2)": 304.3, "CCSD(T)": 305.1}], "agreement": {"margin": 4.0, "all methods": {"on_each_member's_sign": {"agree": 4, "disagree": 0}, "on_each_pair's_order": {"agree": 6, "disagree": 0}}, "PBE0-D3(BJ) against ωB97M-V": {"on_each_member's_sign": {"agree": 4, "disagree": 0}, "on_each_pair's_order": {"agree": 6, "disagree": 0}, "mean_difference": -16.4, "mean_absolute_difference_as_percent_of_the_mean_size": 4.6, "mean_absolute_difference_in_changes_between_members_as_percent_of_their_mean_size": 11.6}, "r²SCAN-D4 against ωB97M-V": {"on_each_member's_sign": {"agree": 4, "disagree": 0}, "on_each_pair's_order": {"agree": 6, "disagree": 0}, "mean_difference": -18.4, "mean_absolute_difference_as_percent_of_the_mean_size": 5.2, "mean_absolute_difference_in_changes_between_members_as_percent_of_their_mean_size": 12.7}, "ωB97M(2) against ωB97M-V": {"on_each_member's_sign": {"agree": 4, "disagree": 0}, "on_each_pair's_order": {"agree": 6, "disagree": 0}, "mean_difference": 3.47, "mean_absolute_difference_as_percent_of_the_mean_size": 1.0, "mean_absolute_difference_in_changes_between_members_as_percent_of_their_mean_size": 6.5}, "CCSD(T) against ωB97M-V": {"on_each_member's_sign": {"agree": 4, "disagree": 0}, "on_each_pair's_order": {"agree": 6, "disagree": 0}, "mean_difference": 4.2, "mean_absolute_difference_as_percent_of_the_mean_size": 1.2, "mean_absolute_difference_in_changes_between_members_as_percent_of_their_mean_size": 9.8}}}, {"quantity": "the length of the bond that breaks, in Å", "methods_and_checks": ["Relaxed in PBE0-D3(BJ), in the DFT code. On 33 measured gas-phase bond lengths, PBE0-D3(BJ) is off by a mean of 0.009 Å (0.5%), and passes the marks that were set beforehand."], "members": [{"member": "CH2Cl2", "PBE0-D3(BJ)": 1.085}, {"member": "SiH2Cl2", "PBE0-D3(BJ)": 1.474}, {"member": "GeH2Cl2", "PBE0-D3(BJ)": 1.519}, {"member": "SnH2Cl2", "PBE0-D3(BJ)": 1.697}]}]}